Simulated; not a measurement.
{"formula": "SnS2", "space_group": "P-3m1", "property": "the optical frequencies, with the atoms that move in each", "method": {"name": "lattice dynamics at Γ, starting from the crystal as relaxed in vdW-DF2", "program": "VASP 6.6.1", "run_in": "vdW-DF2", "as_run": ["VASP calculated the vibrations at Γ from displacements in vdW-DF2, for the relaxed crystal."], "in_general": "The harmonic frequencies at the zone centre of the primitive cell are calculated in the ground state's own method and magnetic order, for a metal or an insulator. They leave out the longitudinal shift, anharmonicity and the rest of the zone, so they can't show that a crystal is stable. Against 15 or more crystals' measurements, r²SCAN's and HSE06's highest frequency was typically 2 or 3% off, more if soft. Our DFT code gives the force constants, or VASP the forces on displaced atoms, from which our own scripts take them. The scripts impose the crystal's symmetry and the acoustic sum rule, and find the modes."}, "notes": ["VASP calculated the vibrations at Γ from displacements in vdW-DF2, for the relaxed crystal."], "values": {"lowest_optical_vibration_at_Γ_in_cm⁻¹": 163, "highest_vibration_at_Γ_without_the_longitudinal_shift_in_cm⁻¹": 294}, "structure": {"cell": {"a": 3.832, "c": 6.063}, "sites": [["Sn", "1a", 0, 0, 0], ["S", "2d", "1/3", "2/3", 0.2474]], "relaxed_in": "vdW-DF2", "starting_structure": "a measured one from the Crystallography Open Database"}, "notes_on_the_results": {"notes": ["Optical vibrations at Γ in cm⁻¹, each with the element that has the largest share of its kinetic energy: 163 (×2, 65% S), 183 (×2, 100% S), 272 (100% S), 294 (65% S). In a polar crystal these are the transverse frequencies.", "Each element's frequency in cm⁻¹, if one of its atoms moved in every primitive cell, all in step, with the other atoms held, as a root mean square over sites and directions: Sn 128 and S 196. That leaves out the forces between an atom and its own copies, the nearest 3.8 Å away, so an atom that moved alone could be far faster. The root mean square of all the frequencies at Γ, with the three acoustic ones as zero, is 177 cm⁻¹."]}, "run_times": {"this_calculation": ["VASP, vdW-DF2 forces in one displaced cell for Γ phonons, 3 runs (3 atoms, 320 k-points): 47 s to 1.9 min each on 16 vCPUs (AMD EPYC), summing to 4.0 min."]}}